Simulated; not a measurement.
{"formula": "MgCN2", "space_group": "R-3m", "property": "Seebeck coefficient against doping and temperature", "of": {"carriers": "holes"}, "method": {"name": "Boltzmann equation at a constant relaxation time, on r²SCAN's bands with spin–orbit coupling", "program": "The DFT code and BoltzTraP2 26.3.1", "known_error": "In our only tests with gaps over 1 eV in r²SCAN, on three oxides and TiCoSb, whose gaps reach 2.2 eV, it fell short of all 14 measured coefficients, typically by a third."}, "notes": ["BoltzTraP2 interpolated the bands from 314 k-points that symmetry leaves distinct, and misses further points near the edges by about 1 meV.", "Each mass is that of one parabolic band with as many holes and the same conductivity or Seebeck coefficient.", "The values without an axis are for grains of all orientations side by side.", "While one sign of carrier conducts, the coefficient depends on how the relaxation time changes with energy, and not on its length. The second set of values has scattering in proportion to the density of states, which in doped crystals missed measurements by more, nearly always falling short, and sometimes had the wrong sign.", "Doping only moves the Fermi level in the static crystal's bands, which is crude at 10²¹ per cm³. Phonon drag and polarons are left out, and whether the crystal can be so doped or so heated isn't calculated.", "The remaining notes are on the crystal's structure and ground state.", "The gap in r²SCAN is typically 20 to 30% too narrow, by our tests."], "caution": "Some of these results are doubtful; see the notes after them.", "values": {"net_doping_per_cm3": [1e+18, 1e+19, 1e+20, 1e+21], "seebeck_coefficient_microvolt_per_K": {"300 K": [646, 448, 254, 92], "600 K": [737, 539, 342, 160], "900 K": [792, 594, 397, 208]}, "seebeck_coefficient_with_scattering_by_density_of_states_microvolt_per_K": {"300 K": [586, 389, 204, 62], "600 K": [683, 485, 290, 115], "900 K": [736, 538, 341, 155]}, "seebeck_coefficient_by_axis_microvolt_per_K": {"a": {"300 K": [647, 449, 255, 93], "600 K": [737, 539, 342, 160], "900 K": [793, 594, 397, 208]}, "c": {"300 K": [645, 447, 253, 91], "600 K": [736, 538, 342, 160], "900 K": [792, 593, 396, 207]}}, "conductivity_over_relaxation_time_1e18_per_ohm_m_s": {"300 K": [0.017, 0.17, 1.7, 17], "600 K": [0.017, 0.17, 1.7, 17], "900 K": [0.017, 0.17, 1.7, 16]}, "conductivity_over_relaxation_time_by_axis_1e18_per_ohm_m_s": {"a": {"300 K": [0.016, 0.16, 1.6, 16], "600 K": [0.016, 0.16, 1.6, 16], "900 K": [0.016, 0.16, 1.6, 15]}, "c": {"300 K": [0.02, 0.2, 2.0, 19], "600 K": [0.019, 0.19, 1.9, 19], "900 K": [0.019, 0.19, 1.9, 18]}}, "fermi_level_below_the_valence_band_top_eV": {"300 K": [-0.12, -0.06, 0.0, 0.11], "600 K": [-0.31, -0.19, -0.06, 0.09], "900 K": [-0.51, -0.33, -0.15, 0.06]}, "conductivity_mass_in_electron_masses": {"300 K": [1.6, 1.6, 1.6, 1.6], "600 K": [1.6, 1.6, 1.6, 1.7], "900 K": [1.7, 1.7, 1.7, 1.7]}, "seebeck_mass_in_electron_masses": {"300 K": [3.3, 3.3, 3.3, 3.3], "600 K": [3.3, 3.3, 3.3, 3.3], "900 K": [3.4, 3.4, 3.4, 3.4]}, "highest_power_factor_over_relaxation_time_1e10_W_per_m_K2_s": {"300 K": 15, "600 K": 43, "900 K": 71}, "doping_at_that_power_factor_per_cm3": {"300 K": 5e+20, "600 K": 1e+21, "900 K": 1e+21}, "seebeck_coefficient_at_that_power_factor_microvolt_per_K": {"300 K": 135, "600 K": 160, "900 K": 208}, "gap_of_these_bands_eV": 4.29}, "structure": {"cell": {"a": 3.264, "c": 14.125}, "sites": [["Mg", "3a", 0, 0, 0], ["C", "3b", 0, 0, 0.5], ["N", "6c", 0, 0, 0.4134]], "relaxed_in": "r²SCAN", "starting_structure": "a calculated one from the Materials Project"}, "ground_state": {"method": "r²SCAN", "program": "dft", "energy_above_hull_meV_per_atom": 0, "magnetic_order": "none"}, "notes_on_the_results": {"notes": ["The bands have a gap of 4.29 eV, against a gap of 4.29 eV without spin–orbit coupling.", "Within 0.3 eV of their top, the valence bands have maxima at the zone-boundary point k = (0, 0, 1.5) (one valley, shared by 2 bands). Here k is in the reciprocal axes of the conventional cell. Valleys with a barrier of under 15 meV between them count as one.", "The highest power factor is sought among the dopings of 10¹⁷ to 10²¹ per cm³ that give the coefficient the carriers' own sign, and leave the Fermi level within 0.5 eV of the gap. At 600 and 900 K it is still rising at one of those limits.", "The remaining notes are on the crystal's structure and ground state.", "Learned potentials relaxed some other structures of this formula and put them higher, and DFT didn't calculate them, so one may still be lower."]}, "run_times": {"this_property": ["r²SCAN+SOC single point with band energies, 3 runs (4 atoms, 196 k-points): from 11 s (bands at 77 k-points) to 28 s (bands at 179 k-points) on 4 vCPUs, summing to 54 s.", "BoltzTraP2, band interpolation and Boltzmann transport (4 atoms, 3 bands, 314 irreducible k-points): 7 s on 4 vCPUs (Intel Xeon).", "BoltzTraP2, band interpolation and search for valleys (4 atoms, 3 bands, 314 irreducible k-points): 6 s on 4 vCPUs (Intel Xeon).", "Together these used 4.5 vCPU-minutes."]}}